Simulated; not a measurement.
{"formula": "Na3WO3N", "space_group": "Pmn2_1", "property": "band gap", "method": {"name": "HSE06, without phonons or spin–orbit coupling, but for the values that name the coupling", "program": "dft"}, "notes": ["HSE06's band edges were sought on its k-mesh, at points where the ground state's bands lie at or near their edges, and where its own levels pointed to a narrower gap. So a place that symmetry doesn't fix is usually taken from those bands, and is only rough.", "The change that spin–orbit coupling makes to the gap is from HSE06 made self-consistent with it.", "Coordinates of k are in the reciprocal axes of the conventional cell."], "structure": {"cell": {"a": 7.305, "b": 6.2, "c": 5.567}, "sites": [["Na", "2a", 0, 0.1698, 0], ["Na", "4b", 0.2447, 0.3285, 0.4974], ["W", "2a", 0, 0.8287, 0.4869], ["O", "2a", 0, 0.1112, 0.5844], ["O", "4b", 0.2074, 0.6876, 0.5863], ["N", "2a", 0, 0.8256, 0.1716]], "relaxed_in": "r²SCAN", "starting_structure": "a calculated one from the Open Quantum Materials Database"}, "values": {"band_gap_eV": 4.72, "gap_type": "indirect", "valence_top_at": "near k = (0, 0.5, 0.3)", "conduction_bottom_at": "Γ", "least_direct_gap_eV": 4.89, "least_direct_gap_at": "Γ", "band_gap_with_spin_orbit_eV": 4.69, "least_direct_gap_with_spin_orbit_eV": 4.87}, "ground_state": {"method": "r²SCAN", "program": "dft", "energy_above_hull_meV_per_atom": 0, "band_gap_eV": 3.83, "band_gap_with_spin_orbit_eV": 3.8, "magnetic_order": "none"}, "notes_on_the_results": {"on_the_method": {"known_error": "In our tests on 35 oxides of early transition metals to which it gave over 4 eV, HSE06's gap was always wider than the measured one, mostly an edge of absorption, by 1.0 eV on average."}}, "run_times": {"this_property": ["HSE06 single point with band energies, 2 runs (16 atoms): 14 s (3×3×3 k-mesh, bands at 1 k-point) and 22 s (24 k-points, bands at 5 k-points) on 16 vCPUs (Intel Xeon).", "HSE06+SOC single point with band energies (16 atoms, 3×3×3 k-mesh, bands at 1 k-point): 2.5 min on 16 vCPUs (Intel Xeon).", "Together these used 49 vCPU-minutes."]}}